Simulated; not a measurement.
{"formula": "CsTlI2Br6", "space_group": "P-1", "property": "Bader charges", "method": {"name": "r²SCAN+rVV10, with Bader's analysis of the density", "program": "our DFT code", "known_error": "In our tests on over 100 crystals, our DFT code's and VASP's mean charges of an element differed by 0.01 e in the median, and by about 0.3 e at most, in perchlorates, where our DFT code's match a calculation with all the electrons."}, "notes": ["A Bader charge is not an oxidation state: in a salt it's usually smaller, and in an alloy it also counts how the atoms share the space.", "Our own script averages the atoms' charges, and gives any maximum of the density on a bond between two like atoms of a non-metal or metalloid to those atoms.", "The values leave out spin–orbit coupling.", "The remaining notes are on the crystal's structure and ground state.", "The gap of a halide in r²SCAN+rVV10 is typically 25 to 35% too narrow, by our tests."], "caution": "The crystal's structure or ground state is in some doubt; see the notes after the results.", "structure": {"cell": {"a": 7.111, "b": 7.501, "c": 8.501, "alpha": 76.55, "beta": 74.77, "gamma": 63.75}, "sites": [["Cs", "1a", 0, 0, 0], ["Tl", "1h", 0.5, 0.5, 0.5], ["I", "2i", 0.3792, 0.2857, 0.0622], ["Br", "2i", 0.1503, 0.7411, 0.3993], ["Br", "2i", 0.2239, 0.3699, 0.7831], ["Br", "2i", 0.4446, 0.8205, 0.6646]], "relaxed_in": "r²SCAN+rVV10", "starting_structure": "a calculated one from the Alexandria database"}, "values": {"mean_charges_e": {"Cs": 0.86, "Tl": 1.13, "I": 0.18, "Br": -0.39}, "mean_basin_volumes_Å3": {"Cs": 39.5, "Tl": 20.4, "I": 43.9, "Br": 38.9}}, "ground_state": {"method": "r²SCAN+rVV10", "program": "our DFT code", "energy_above_hull_meV_per_atom": 45, "magnetic_order": "none"}, "notes_on_the_results": {"notes": ["The basins leave out 2% of the cell, where the density is under 0.001 electrons per bohr³.", "The remaining notes are on the crystal's structure and ground state.", "Started from a learned potential's guess instead, DFT relaxes the crystal into another form, with space group P-1 and 37.13 Å³ per atom, which is 14 meV per atom lower, and which the energy above the hull doesn't count."]}, "run_times": {"this_property": ["Our DFT code, r²SCAN+rVV10 single point with Bader charges (10 atoms, 120 k-points): 23 s on 16 vCPUs (Intel Xeon)."]}}